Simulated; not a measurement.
{"series": "Permittivity and gap: rutile TiO₂ with n times 1 Al for Ti and 1 Ta for Ti, in the lowest arrangement found, stress-free", "what_changes": "the share", "about": "These values are gathered from the members' own records, and the series may have further members that aren't given here. A pair of members is compared in the methods that have both. The methods disagree on it if two put it in opposite orders, each by more than any stated margin, and it's otherwise too close to tell if one is within that margin. Signs are counted likewise. A percentage is null where the mean size is within the margin. Agreement between methods doesn't show that they're right.", "quantities": [{"quantity": "1000 over the mean static permittivity", "methods_and_checks": [{"for": ["n = 0"], "about": "DFT in VASP at 0 K, in small ordered cells, from structures that the learned potential PET-MAD proposed. Each functional has its own relaxations. A ferroelectric cell's permittivity is that of one frozen domain. So a dopant or strain that makes it more polar can lower it here, and yet raise it at room temperature, by bringing the Curie point nearer. No such permittivity has a check against measurements. Of the checks against measurements that bear on such cells, r²SCAN+rVV10 passed 1 and missed 2, as the members' records say. Undoped rutile TiO₂ is much too soft here. Its permittivity in r²SCAN+rVV10 is about 270 along a and 440 along c, against a measured 90 and 167 at room temperature, and 115 and 251 at 4 K (Samara and Peercy). So it probably turns polar too readily with strain or dopants. In PBEsol even the stress-free crystal distorts, by its vibration at (½, ½, ¼), which the real one doesn't."}, {"for": ["n = 1 in 16 formula units, Ti₁₄AlTaO₃₂", "n = 1 in 8 formula units, Ti₆AlTaO₁₆", "n = 2 in 8 formula units, Ti₄Al₂Ta₂O₁₆", "n = 4 in 8 formula units, Al₄Ta₄O₁₆"], "about": "DFT in VASP at 0 K, in small ordered cells, from structures that the learned potential PET-MAD proposed. Each functional has its own relaxations. A ferroelectric cell's permittivity is that of one frozen domain. So a dopant or strain that makes it more polar can lower it here, and yet raise it at room temperature, by bringing the Curie point nearer. No such permittivity has a check against measurements. Of the checks against measurements that bear on such cells, r²SCAN+rVV10 passed 1 and missed 3, as the members' records say. It missed the check of changes with doping and alloying. A doped cell is one arrangement in one shape of cell, either of which can decide the sign of a change. Undoped rutile TiO₂ is much too soft here. Its permittivity in r²SCAN+rVV10 is about 270 along a and 440 along c, against a measured 90 and 167 at room temperature, and 115 and 251 at 4 K (Samara and Peercy). So it probably turns polar too readily with strain or dopants. In PBEsol even the stress-free crystal distorts, by its vibration at (½, ½, ¼), which the real one doesn't."}], "members": [{"member": "n = 0", "note": "Its own record lists a doubt.", "r²SCAN+rVV10": 3.1, "PBEsol": 2.1, "LDA": 4.1}, {"member": "n = 1 in 16 formula units, Ti₁₄AlTaO₃₂", "note": "Its own record lists a doubt.", "r²SCAN+rVV10": 4.6, "PBEsol": 2.4, "LDA": 5.6}, {"member": "n = 1 in 8 formula units, Ti₆AlTaO₁₆", "note": "As the cell repeats, its added Al and Ta atoms form endless rows of sites under 4.7 Å apart. By formal charges, its ions' shifts give a polarisation in µC/cm² of 6.6 in r²SCAN+rVV10, 7.4 in PBEsol and 6.7 in the LDA. Its own record lists a doubt.", "r²SCAN+rVV10": 9.4, "PBEsol": 8.4, "LDA": 9.5}, {"member": "n = 2 in 8 formula units, Ti₄Al₂Ta₂O₁₆", "note": "As the cell repeats, its added Al and Ta atoms form an endless network of sites under 4.7 Å apart.", "r²SCAN+rVV10": 15.6, "PBEsol": 14.0, "LDA": 15.0}, {"member": "n = 4 in 8 formula units, Al₄Ta₄O₁₆", "note": "As the cell repeats, its added Al and Ta atoms form an endless network of sites under 4.7 Å apart.", "r²SCAN+rVV10": 38.6, "PBEsol": 35.7, "LDA": 37.6}], "agreement": {"margin": 0.5, "all methods": {"on_each_member's_sign": {"agree": 5, "disagree": 0}, "on_each_pair's_order": {"agree": 9, "disagree": 0, "too_close_to_tell": 1}}, "PBEsol against r²SCAN+rVV10": {"on_each_member's_sign": {"agree": 5, "disagree": 0}, "on_each_pair's_order": {"agree": 9, "disagree": 0, "too_close_to_tell": 1}, "mean_difference": -1.74, "mean_absolute_difference_as_percent_of_the_mean_size": 12.2, "mean_absolute_difference_in_changes_between_members_as_percent_of_their_mean_size": 6.1}, "LDA against r²SCAN+rVV10": {"on_each_member's_sign": {"agree": 5, "disagree": 0}, "on_each_pair's_order": {"agree": 10, "disagree": 0}, "mean_difference": 0.1, "mean_absolute_difference_as_percent_of_the_mean_size": 5.2, "mean_absolute_difference_in_changes_between_members_as_percent_of_their_mean_size": 6.8}}}, {"quantity": "the permittivity between fields of ±1 MV/cm along the most polarisable axis", "methods_and_checks": [{"for": ["n = 0"], "about": "DFT in VASP at 0 K, in small ordered cells, from structures that the learned potential PET-MAD proposed. Each functional has its own relaxations. Of the checks against measurements that bear on such cells, r²SCAN+rVV10 passed none and missed 1, as the members' records say."}, {"for": ["n = 1 in 16 formula units, Ti₁₄AlTaO₃₂", "n = 1 in 8 formula units, Ti₆AlTaO₁₆", "n = 2 in 8 formula units, Ti₄Al₂Ta₂O₁₆", "n = 4 in 8 formula units, Al₄Ta₄O₁₆"], "about": "DFT in VASP at 0 K, in small ordered cells, from structures that the learned potential PET-MAD proposed. Each functional has its own relaxations. Of the checks against measurements that bear on such cells, r²SCAN+rVV10 passed none and missed 1, as the members' records say. A doped cell is one arrangement in one shape of cell, either of which can decide the sign of a change."}], "members": [{"member": "n = 0", "note": "Its own record lists a doubt.", "r²SCAN+rVV10": 304.0, "PBEsol": 415.0, "LDA": 272.0}, {"member": "n = 1 in 16 formula units, Ti₁₄AlTaO₃₂", "note": "Its own record lists a doubt.", "r²SCAN+rVV10": 213.0, "PBEsol": 284.0, "LDA": 193.0}, {"member": "n = 1 in 8 formula units, Ti₆AlTaO₁₆", "note": "As the cell repeats, its added Al and Ta atoms form endless rows of sites under 4.7 Å apart. The field switches it in the LDA. Its own record lists a doubt.", "r²SCAN+rVV10": 115.0, "PBEsol": 123.0, "LDA": 147.0}, {"member": "n = 2 in 8 formula units, Ti₄Al₂Ta₂O₁₆", "note": "As the cell repeats, its added Al and Ta atoms form an endless network of sites under 4.7 Å apart.", "r²SCAN+rVV10": 86.6, "PBEsol": 110.0, "LDA": 88.9}, {"member": "n = 4 in 8 formula units, Al₄Ta₄O₁₆", "note": "As the cell repeats, its added Al and Ta atoms form an endless network of sites under 4.7 Å apart.", "r²SCAN+rVV10": 29.9, "PBEsol": 32.7, "LDA": 30.9}], "agreement": {"margin": 8.2, "all methods": {"on_each_member's_sign": {"agree": 5, "disagree": 0}, "on_each_pair's_order": {"agree": 10, "disagree": 0}}, "PBEsol against r²SCAN+rVV10": {"on_each_member's_sign": {"agree": 5, "disagree": 0}, "on_each_pair's_order": {"agree": 10, "disagree": 0}, "mean_difference": 43.2, "mean_absolute_difference_as_percent_of_the_mean_size": 28.9, "mean_absolute_difference_in_changes_between_members_as_percent_of_their_mean_size": 41.4}, "LDA against r²SCAN+rVV10": {"on_each_member's_sign": {"agree": 5, "disagree": 0}, "on_each_pair's_order": {"agree": 10, "disagree": 0}, "mean_difference": -3.34, "mean_absolute_difference_as_percent_of_the_mean_size": 11.7, "mean_absolute_difference_in_changes_between_members_as_percent_of_their_mean_size": 22.3}}}, {"quantity": "the gap, in eV", "methods_and_checks": [{"for": ["n = 0"], "about": "DFT in VASP at 0 K, in small ordered cells, from structures that the learned potential PET-MAD proposed. Each functional has its own relaxations, but for the hybrids and any G₀W₀, which are on the r²SCAN+rVV10 structures. Of the checks against measurements that bear on such cells, HSE06 passed 1 and missed none, as the members' records say."}, {"for": ["n = 1 in 16 formula units, Ti₁₄AlTaO₃₂", "n = 1 in 8 formula units, Ti₆AlTaO₁₆", "n = 2 in 8 formula units, Ti₄Al₂Ta₂O₁₆", "n = 4 in 8 formula units, Al₄Ta₄O₁₆"], "about": "DFT in VASP at 0 K, in small ordered cells, from structures that the learned potential PET-MAD proposed. Each functional has its own relaxations, but for the hybrids and any G₀W₀, which are on the r²SCAN+rVV10 structures. Of the checks against measurements that bear on such cells, HSE06 passed 1 and missed none, as the members' records say. A doped cell is one arrangement in one shape of cell, either of which can decide the sign of a change."}], "members": [{"member": "n = 0", "note": "Its own record lists a doubt.", "r²SCAN+rVV10": 2.21, "PBEsol": 1.87, "LDA": 1.84, "HSE06": 3.4, "dielectric-dependent hybrid": 3.0, "G₀W₀": 3.56}, {"member": "n = 1 in 16 formula units, Ti₁₄AlTaO₃₂", "note": "Its own record lists a doubt.", "r²SCAN+rVV10": 2.23, "PBEsol": 1.87, "LDA": 1.86, "HSE06": 3.42, "dielectric-dependent hybrid": 3.09}, {"member": "n = 1 in 8 formula units, Ti₆AlTaO₁₆", "note": "As the cell repeats, its added Al and Ta atoms form endless rows of sites under 4.7 Å apart. Its own record lists a doubt.", "r²SCAN+rVV10": 2.35, "PBEsol": 1.99, "LDA": 1.94, "HSE06": 3.56, "dielectric-dependent hybrid": 3.33}, {"member": "n = 2 in 8 formula units, Ti₄Al₂Ta₂O₁₆", "note": "As the cell repeats, its added Al and Ta atoms form an endless network of sites under 4.7 Å apart.", "r²SCAN+rVV10": 2.45, "PBEsol": 2.06, "LDA": 2.03, "HSE06": 3.68, "dielectric-dependent hybrid": 3.61}, {"member": "n = 4 in 8 formula units, Al₄Ta₄O₁₆", "note": "As the cell repeats, its added Al and Ta atoms form an endless network of sites under 4.7 Å apart.", "r²SCAN+rVV10": 3.25, "PBEsol": 2.69, "LDA": 2.64, "HSE06": 4.34, "dielectric-dependent hybrid": 4.74}], "agreement": {"margin": 0.02, "all methods": {"on_each_member's_sign": {"agree": 5, "disagree": 0}, "on_each_pair's_order": {"agree": 9, "disagree": 0, "too_close_to_tell": 1}}, "PBEsol against r²SCAN+rVV10": {"on_each_member's_sign": {"agree": 5, "disagree": 0}, "on_each_pair's_order": {"agree": 9, "disagree": 0, "too_close_to_tell": 1}, "mean_difference": -0.402, "mean_absolute_difference_as_percent_of_the_mean_size": 16.1, "mean_absolute_difference_in_changes_between_members_as_percent_of_their_mean_size": 20.4}, "LDA against r²SCAN+rVV10": {"on_each_member's_sign": {"agree": 5, "disagree": 0}, "on_each_pair's_order": {"agree": 9, "disagree": 0, "too_close_to_tell": 1}, "mean_difference": -0.436, "mean_absolute_difference_as_percent_of_the_mean_size": 17.5, "mean_absolute_difference_in_changes_between_members_as_percent_of_their_mean_size": 23.0}, "HSE06 against r²SCAN+rVV10": {"on_each_member's_sign": {"agree": 5, "disagree": 0}, "on_each_pair's_order": {"agree": 9, "disagree": 0, "too_close_to_tell": 1}, "mean_difference": 1.18, "mean_absolute_difference_as_percent_of_the_mean_size": 47.3, "mean_absolute_difference_in_changes_between_members_as_percent_of_their_mean_size": 13.0}, "dielectric-dependent hybrid against r²SCAN+rVV10": {"on_each_member's_sign": {"agree": 5, "disagree": 0}, "on_each_pair's_order": {"agree": 9, "disagree": 0, "too_close_to_tell": 1}, "mean_difference": 1.06, "mean_absolute_difference_as_percent_of_the_mean_size": 42.3, "mean_absolute_difference_in_changes_between_members_as_percent_of_their_mean_size": 73.9}}}]}